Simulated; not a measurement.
{"film": "amorphous In–Ga oxide (In:Ga = 3:1)", "defect": "one added F", "series": "Added F atoms in amorphous In–Ga oxide (In:Ga = 3:1), from site to site", "method": "Plane-wave PAW DFT in our DFT code, at the one k-point (¼, ¼, ¼) and at the film's own fixed lattice. r²SCAN found the structures, with the middle of a smooth cutoff at 330 eV in the searches and then at 540 eV. HSE06, DD-PBE0 and HISS are single points at those structures, at 510 eV. DD-PBE0 has 1/ε∞ = 0.255 of exact exchange, by the film's calculated ε∞, and HISS is a double range-separated hybrid. An even number of electrons was relaxed without spin, and then tested for a lower magnetic state in r²SCAN, but not in the hybrids. \"HSE06, relaxed\" is no single point, but has each structure converged again in HSE06. At each charge DFT relaxed starting structures about the site. Where a first round of those gave a form of the wanted sort, with an even number of electrons, a learned potential proposed more. The lowest form of that sort was taken, which needn't be the lowest in the cell. Where hops were searched, it then settled, step by step, into any lower minimum that it reaches with its charge kept, either over less than 0.2 eV or, if that minimum is no hop away, by a way no higher than its lowest hop. The film wasn't annealed about it. Only the ion F⁻ was searched, between the film's atoms or in the place of an O that it pushes out. The first starts lay within about 3.5 Å of the chosen O, and were followed wherever they relaxed to. A formation energy has the Fermi level at the same method's conduction edge, counts F from ½F₂ at rest, and has Kumagai and Oba's correction for a charge's images. The edges are from a 2×2×2 mesh through Γ. Electrons that spread over more than a quarter of the atoms are the band's, and give no value. Atoms' charges and spins, lengths and harmonic wavenumbers are r²SCAN's, the last with all but the defect's own atoms held. A free energy adds the ideal gases, those atoms' modes and an O₂'s spin states, less the chosen O's three modes for each O of the film that those atoms include or replace, and no other change in the film's vibrations or edges. To see whether the glass itself had relaxed, each of r²SCAN's forms was undone and relaxed, which can miss a gain. A form one hop away wasn't, and may include one. It's the end of a hop that was recorded, and others may end lower. In, Ga and Zn count as bonded to O, F or N within 2.65, 2.35 and 2.5 Å, and to Cl within 0.35 more. Two anions are bonded within 2.1 Å, or 2.3 with Cl. A metal's count of O leaves out an added O₂. Its bond to O is broken or made if it passes that length by 0.15 Å on both sides. Coordinates are in Å from the middle of the defect's anions, or from the O that has most of a lone hole, as are a form's distances to the chosen site and to other forms. The film's change leaves out any atom that is added or taken out, with its bonds.", "film's_making": "The film is modelled by 8 cubic, periodic and stoichiometric cells of 180 atoms, with no surface and no hydrogen of their own. A learned potential cooled each from a melt, at 10 K/ps from 1,900 to 700 K, at no pressure. r²SCAN relaxed the cells to zero pressure, though a cube keeps a shear stress of about 1 GPa, and aged them: it put a vacancy (neutral, and +2) or a proton at each O, or a hydride beside each metal atom, relaxed, undid that and relaxed again, and kept any form that was over 0.04 eV lower with no O–O or metal–metal bond. A wider search can still find lower ones. A sputtered or ALD film isn't made so, and its structure may differ.", "known_errors": "At 30 sites of ten such defects in three compositions, r²SCAN's search was repeated with up to twice the starts and other random shakes. Of their 55 forms, 51 kept their energy within 0.05 eV. The other four differed by 0.3 to 0.5 eV (20 to 35% of r²SCAN's mean gap), two each way, so a search can miss a lower form. In cells four times as large, relaxed again in r²SCAN at the lower cutoff and with no new search, 55 formation energies moved by 0.13 eV, and 39 levels by 0.12 (root mean squares; both about 9% of that gap). Those of charged added O, of two holes and of two trapped electrons moved by up to 0.5. At the same structures, 16 r²SCAN levels differed in VASP by 0.04 eV, and 47 formation energies by 0.08 (root mean squares; 3 and 6% of that gap).", "lab_check": "No energy or level of this defect in an amorphous film was compared with a measurement, so those and their trends with composition are unchecked. In crystals, the enthalpies of making ZnF₂ and GaF₃ from their metals' oxides and F₂, with O₂ given off, were compared with measured ones, at 298 K and with r²SCAN's harmonic modes. HSE06's were 2.5% off (0.05 eV for each F; a root mean square), within our bar of 0.2 eV, r²SCAN's and DD-PBE0's 3%, and HISS's 6%. HSE06's gap of amorphous InGaZnO₄ is 21% under measured ones, and DD-PBE0's and HISS's are 8 to 9% over.", "cell": {"atoms": "In54 Ga18 O108", "side_Å": 13.28, "film's_density_g/cm³": 6.51}, "site": "cell 6, site 169, an O that was chosen at random, apart from its cell's others", "cell's_gap_eV": {"r²SCAN": 1.39, "HSE06": 2.37, "DD-PBE0": 3.1, "HISS": 3.29, "HSE06, relaxed": 2.41}, "calculated_static_permittivity_in_the_correction": 15.0, "charges": [{"charge": "−1", "starting_structures": "63", "it_is": "a fluoride ion", "its_anions": [{"atom": "F", "its_metals_(and_how_many_O_each_has)": "In at 2.20 Å (5 O), In at 2.25 Å (5 O)", "Bader_charge_e": -0.8}], "from_the_chosen_site_Å": 5.79, "film's_change": {"furthest_move": "O by 0.57 Å", "move_over_0.5_Å": "1 O", "bonds_broken": "1 In–O", "bonds_made": "2 In–O"}, "atoms_within_3.5_Å_xyz": "F 0.00 0.00 0.00; In -1.49 -0.46 1.55; In 0.99 -2.00 -0.27; O -0.79 -2.32 0.78; O 2.52 -0.51 0.55; O 0.69 2.19 -1.33; In 2.30 0.79 -1.18; O -2.49 0.54 -1.06; O 1.78 -1.09 -2.10; In -1.07 1.46 -2.36; O -0.04 0.54 3.12; O -2.29 1.39 1.84; In 1.90 -0.23 2.68; O 0.85 2.80 1.55", "its_own_atoms'_wavenumbers_cm⁻¹": [339, 293, 159], "formation_energy_eV": {"r²SCAN": -3.03, "HSE06": -2.94, "DD-PBE0": -3.28, "HISS": -3.63, "HSE06, relaxed": -2.97}, "of_which_the_images'_correction_in_r²SCAN_eV": 0.06, "to_add_for_a_free_energy_eV": {"against": "1 bar of F₂", "100 °C": 0.32, "250 °C": 0.43}}], "note_on_the_runs": "A run of rough relaxations has up to four, with the time of all and the steps of the longest.", "run_times": ["rough r²SCAN relaxations of a search, in our DFT code, 19 runs (180 to 181 atoms): 98 to 1,823 s each on 4 vCPUs (AMD EPYC, Intel Xeon).", "relaxations with a learned potential, and not DFT (181 atoms): 6 s on one shared H100.", "r²SCAN relaxation and single point, in our DFT code, 2 runs (180 to 181 atoms): 183 to 277 s each on 8 vCPUs (AMD EPYC).", "single points in HSE06, DD-PBE0, HISS, with the search for lower states, in our DFT code (181 atoms): 42 s on one H100.", "HSE06 relaxation and single point, in our DFT code (181 atoms): 28 s on one H100.", "r²SCAN force constants by finite differences, in our DFT code, 2 runs (180 to 181 atoms): 348 to 352 s each on 8 vCPUs (AMD EPYC).", "the molecule F₂ in each method, with its modes, in our DFT code (2 atoms): 210 s on 8 vCPUs (AMD EPYC 9755).", "rough r²SCAN relaxations of a search, in our DFT code (180 atoms): 71 s on 8 vCPUs (AMD EPYC).", "single points in HSE06, DD-PBE0, HISS, with the search for lower states, in our DFT code (180 atoms): 37 s on one H200.", "HSE06 relaxation and single point, in our DFT code (180 atoms): 20 s on one H200.", "single points in r²SCAN, HSE06, DD-PBE0, HISS, with the search for lower states, in our DFT code (180 atoms): 144 s on one H200.", "single points in HSE06, with the search for lower states, in our DFT code (180 atoms): 40 s on one H200."]}